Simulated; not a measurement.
{"formula": "YbFe2O4", "space_group": "P1", "property": "sound speeds, the Debye temperature, and rough estimates of the thermal conductivity", "method": {"name": "Christoffel's equation for sound, starting from the crystal as relaxed in PBE+U (U = 3.5 eV on Fe)", "program": "dft", "in_general": "The elastic constants, from strained cells in the ground state's own method, give the speeds and the Debye temperature. Cahill's model gives the conductivity of a glass, and Slack's formula a rough one for the crystal, with no scattering calculated and the anharmonicity guessed from Poisson's ratio. In our test on 51 measured crystals, with r²SCAN's elastic constants, Slack's was typically off by a factor of 2.6, either way. The ground state's own program gives the stresses. Our own scripts fit the elastic constants to them, and apply the published formulas."}, "structure": {"cell": {"a": 3.482, "b": 6.016, "c": 8.767, "alpha": 96.39, "beta": 100.98, "gamma": 90.21}, "sites": [["Yb", "1a", 0, 0, 0], ["Yb", "1a", 0.4962, 0.4983, 0.995], ["Fe", "1a", 0.1759, 0.3864, 0.3506], ["Fe", "1a", 0.3271, 0.1129, 0.6459], ["Fe", "1a", 0.6855, 0.8849, 0.3543], ["Fe", "1a", 0.8282, 0.6086, 0.6427], ["O", "1a", 0.0543, 0.3544, 0.1189], ["O", "1a", 0.2057, 0.0486, 0.3914], ["O", "1a", 0.3177, 0.4285, 0.6188], ["O", "1a", 0.4372, 0.1401, 0.8692], ["O", "1a", 0.5656, 0.8525, 0.1307], ["O", "1a", 0.7064, 0.5766, 0.3961], ["O", "1a", 0.811, 0.9488, 0.6133], ["O", "1a", 0.9362, 0.6488, 0.8683]], "relaxed_in": "PBE+U (U = 3.5 eV on Fe)", "starting_structure": "a measured one from the Crystallography Open Database"}, "values": {"longitudinal_sound_speed_of_a_polycrystal_in_km/s": null, "shear_sound_speed_of_a_polycrystal_in_km/s": null, "Debye_mean_of_the_sound_speeds_in_km/s": null, "highest_sound_speed_in_any_direction_in_km/s": null, "lowest_sound_speed_in_any_direction_in_km/s": null, "acoustic_impedance_of_a_polycrystal_in_MRayl": null, "Debye_temperature_from_the_elastic_constants_in_K": null, "least_lattice_thermal_conductivity_at_300_K_by_Cahill's_model_in_W/(m_K)": null, "lattice_thermal_conductivity_at_300_K_by_Slack's_formula_in_W/(m_K)": null}, "notes_on_the_results": {"notes": ["Sound, from the elastic constants by the DFT code's PBE+U: not settled, since a strained cell's calculation failed."]}, "run_times": {"this_calculation": ["PBE+U relaxation in a fixed cell for the elastic constants, with its SCF unconverged, 10 runs (14 atoms, 810 k-points, spin-polarised): 16 to 54 min each on 16 vCPUs, summing to 4.6 h.", "PBE+U relaxation in a fixed cell for the elastic constants, 3 runs (14 atoms, 810 k-points, spin-polarised): from 47 min (7 steps) to 74 min (8 steps) on 16 vCPUs (AMD EPYC), summing to 3.0 h.", "Together these used 121 vCPU-hours."]}}